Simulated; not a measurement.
{"formula": "C15H19NO2", "space_group": "P-1", "property": "Bader charges", "method": {"name": "r²SCAN+rVV10, with Bader's analysis of the density", "program": "our DFT code", "known_error": "In our tests on over 100 crystals, our DFT code's and VASP's mean charges of an element differed by 0.01 e in the median, and by about 0.3 e at most, in perchlorates, where our DFT code's match a calculation with all the electrons."}, "notes": ["Sites are numbered by element in the order of the structure's list, and are given only where an element's atoms differ by 0.05 e or more.", "A Bader charge is not an oxidation state: in a salt it's usually smaller, and in an alloy it also counts how the atoms share the space.", "Our own script averages the atoms' charges, and gives any maximum of the density on a bond between two like atoms of a non-metal or metalloid to those atoms.", "The remaining notes are on the crystal's structure and ground state.", "In a crystal of molecules, the gap in r²SCAN+rVV10 was typically 35 to 45% narrower than by G₀W₀ in our tests."], "structure": {"cell": {"a": 7.972, "b": 8.529, "c": 9.379, "alpha": 99.74, "beta": 98.19, "gamma": 110.06}, "sites": [["C", "2i", -0.0049, 0.3088, 0.1616], ["C", "2i", 0.066, 0.2547, 0.2959], ["C", "2i", 0.1126, 0.3161, 0.0717], ["C", "2i", 0.1542, 0.1355, 0.2245], ["C", "2i", 0.2167, 0.5778, 0.4364], ["C", "2i", 0.2428, 0.4093, 0.3877], ["C", "2i", 0.2548, 0.1841, 0.7262], ["C", "2i", 0.2625, 0.267, 0.1444], ["C", "2i", 0.2864, 0.7537, 0.1981], ["C", "2i", 0.3469, 0.3767, 0.7552], ["C", "2i", 0.3796, 0.4131, 0.2837], ["C", "2i", 0.3894, 0.1103, 0.6691], ["C", "2i", 0.3981, 0.8763, 0.1153], ["C", "2i", 0.4307, 0.7312, 0.3122], ["C", "2i", 0.4422, -0.0036, 0.7622], ["H", "2i", 0.0322, 0.7962, 0.6374], ["H", "2i", 0.0556, 0.019, 0.1469], ["H", "2i", 0.1136, 0.3642, 0.9717], ["H", "2i", 0.1182, 0.6485, 0.8491], ["H", "2i", 0.1047, 0.586, 0.3592], ["H", "2i", 0.124, 0.1438, 0.6479], ["H", "2i", 0.1862, 0.5887, 0.5467], ["H", "2i", 0.1902, 0.6325, 0.1267], ["H", "2i", 0.2093, 0.8148, 0.2594], ["H", "2i", 0.2414, 0.1029, 0.3058], ["H", "2i", 0.2229, 0.1487, 0.8286], ["H", "2i", 0.2945, 0.3735, 0.4864], ["H", "2i", 0.3467, 0.2289, 0.0748], ["H", "2i", 0.3276, 0.9189, 0.8032], ["H", "2i", 0.3183, 0.9364, 0.0567], ["H", "2i", 0.3407, 0.0461, 0.5516], ["H", "2i", 0.4456, 0.8056, 0.0318], ["H", "2i", 0.4854, 0.3729, 0.3341], ["H", "2i", 0.4874, 0.9079, 0.6945], ["O", "2i", 0.2755, 0.4813, 0.7844], ["O", "2i", 0.3811, 0.7234, 0.4503], ["N", "2i", 0.4774, 0.5822, 0.2608]], "relaxed_in": "r²SCAN+rVV10", "starting_structure": "a measured one from the Crystallography Open Database"}, "values": {"mean_charges_e": {"C": 0.2, "H": 0.03, "O": -1.19, "N": -1.26}, "charges_of_unlike_sites_e": {"C1": -0.11, "C2": 0.02, "C3": -0.11, "C4": 0.0, "C5": 0.47, "C6": 0.02, "C7": -0.02, "C8": 0.02, "C9": -0.01, "C10": 1.5, "C11": 0.37, "C12": 0.02, "C13": 0.01, "C14": 0.86, "C15": 0.01, "H1": 0.01, "H2": 0.02, "H3": 0.09, "H4": 0.11, "H5": 0.03, "H6": 0.03, "H7": 0.05, "H8": 0.04, "H9": 0.0, "H10": 0.0, "H11": 0.04, "H12": 0.01, "H13": 0.02, "H14": 0.01, "H15": 0.01, "H16": 0.03, "H17": 0.0, "H18": 0.06, "H19": 0.03, "O1": -1.26, "O2": -1.12}, "mean_basin_volumes_Å3": {"C": 7.9, "H": 6.4, "O": 16.2, "N": 10.9}}, "ground_state": {"method": "r²SCAN+rVV10", "program": "our DFT code", "energy_above_hull_meV_per_atom": 165, "magnetic_order": "none"}, "notes_on_the_results": {"notes": ["The remaining notes are on the crystal's structure and ground state.", "Its volume ends 8% smaller than in the measured structure from which it began. The calculation leaves out thermal and zero-point expansion."]}, "run_times": {"this_property": ["Our DFT code, r²SCAN+rVV10 single point with Bader charges (74 atoms, 80 k-points): 51 s on 16 vCPUs (AMD EPYC)."]}}